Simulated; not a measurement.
{"what": "The passage of one Pd atom through monolayer 1H-MoS₂ with two S vacancies, one in each face and as close as they can be, at 4% biaxial tension.", "series": ["Metals through monolayer 1H-MoS₂ with two S vacancies, one in each face and as close as they can be, at 4% biaxial tension (the metal changes)", "Pd through monolayer 1H-MoS₂ with two S vacancies, one in each face and as close as they can be, under biaxial tension (the strain changes)"], "method": "Plane-wave PAW DFT in our DFT code, with a smooth cutoff about 450 eV, Gaussian smearing of 0.01 eV, a dipole correction and a search for lower electronic states at each minimum and top. Structures, and every value that names no other method, are from r²SCAN+rVV10 on Γ alone, at its own lattice constant. The values of HSE06+rVV10, rev-vdW-DF2, RPBE are single points at those structures, and not their own minima or saddles. HSE06's rVV10 has our DFT code's own fitted damping. RPBE has no dispersion. Each value under energies includes the change that r²SCAN+rVV10 gave on a Γ-centred 3×3 k-mesh. The periodic cell is neutral, with one guest, and the sheet free-standing, with no substrate, metal film or field. Energies are static, with no zero-point or thermal terms, and with collinear spin and no spin–orbit coupling.", "search": "The learned potential PET-MAD-S 1.6 proposed the structures: it dropped the atom on up to ten spots of each face (or of one, where they're alike) and put it at 16 random places in the sheet, all within 2.5 Å of the defect's middle, and relaxed 8 ways through, of which 1 had its minima relaxed in DFT. The minima and tops given here were then relaxed in r²SCAN+rVV10, with every atom free and the cell fixed, the tops by a climbing elastic band. The atom was also dropped into the widest channel in r²SCAN+rVV10 itself. The path is the lowest over all those hops, which may be joined through copies by symmetry. Hops that looked far lower than the highest weren't climbed. No path was tried on which the atom stays behind in place of one of the sheet's, so a lower route may exist.", "lab_check": "The barriers are unchecked, as we found no measured one for a metal's passage through a known opening. Against related measurements, mostly on supported sheets or bulk crystals, r²SCAN+rVV10 missed two of our marks. Taking a top under the free atom's energy plus 0.3 eV as passable, it gave 4 of 5 reported outcomes (3 of them inferred with DFT's help), but not the only one that was blocked, Au at bilayer silica. For K on graphene it gave a binding 46% (0.46 eV) stronger, and a height just over 7% lower, than those on graphite, against marks of 25% and 7%. It met our marks on 6 bond lengths in graphene's holes (1.2% off on average; 4 are EXAFS fits of N-doped carbon powders) and on adatoms' sites and magnetism (5 of 6 right, but not Co's site).", "known_errors": "The search can miss a lower path or minimum. A second one, with other random starts and twice the effort, moved 5 of 58 random cases' barriers by over 0.1 eV: one down by 0.4 eV (53%), and four up by 8 to 14%. Another learned potential led DFT to a barrier over 0.1 eV lower in 2 of 27 (by 4 to 5%), and to such a deeper minimum in 1 of 28 (by 7% of its binding). Cells about twice as large moved 10 barriers by 0.05 eV on average (1.5% of their mean, but 45% of the smallest), and their binding energies by up to 7%, though the cases that depend most on the k-mesh weren't among them. In 4 cases VASP, on the same structures, differed by up to 0.02 eV in the barrier (at most 8%) and up to 0.13 eV in the binding energy (29% of that one).", "definitions": "A minimum counts if the guest has pulled none of the sheet's atoms from its place and lies within 3.3 Å of the defect's axis, or else only where no other was found. A landing is the lowest such one that an atom dropped from that side relaxed into, which can lie within the sheet, or at which the proposed paths stopped at over 2.1 Å from the middle on that side, if the way from there has the same top. A barrier is the path's top over that landing, so it leaves out the energy to get away again afterwards. The binding energy is the free atom's and the empty sheet's, less that of the deepest minimum that counts, which needn't lie on the path. A height is over the sheet's middle plane, as that lies about the atom. The solid metal is fcc Pd.", "empty_sheet": {"cell": "Mo27S52", "unstrained_lattice_constant_A": 3.172, "faces_are_alike": true, "widest_straight_channel_radius_to_the_nuclei_A": 1.82, "cell_moment_muB": {"r²SCAN+rVV10": 0.0, "HSE06+rVV10": 0.0, "rev-vdW-DF2": 0.0, "RPBE": 0.0}, "highest_filled_and_lowest_empty_level_from_the_upper_vacuum_eV": {"r²SCAN+rVV10": [-5.85, -5.18], "HSE06+rVV10": [-6.15, -5.05]}, "about": "This is the lowest form that was found from starts near the plain cut. One whose atoms have hopped to other sites could be lower.", "largest_move_as_the_opening_relaxed_A": 0.15}, "free_atom_moment_muB": {"r²SCAN+rVV10": 0.0, "HSE06+rVV10": 0.0, "rev-vdW-DF2": 0.0, "RPBE": 0.0}, "outcome": "In r²SCAN+rVV10 the cell's moment is 0 μB at the upper landing and 2 at the top, so the barrier assumes that the spin changes freely on the way. In r²SCAN+rVV10 the opening holds the atom 1.8 eV more tightly than the perfect sheet does, so getting away costs more than passing.", "energies": {"barrier_from_above_eV": {"r²SCAN+rVV10": 1.23, "HSE06+rVV10": 0.94, "rev-vdW-DF2": 1.33, "RPBE": 1.73}, "binding_energy_eV": {"r²SCAN+rVV10": 4.65, "HSE06+rVV10": 4.26, "rev-vdW-DF2": 4.28, "RPBE": 3.36}, "top_over_the_free_atom_eV": {"r²SCAN+rVV10": -3.42, "HSE06+rVV10": -3.32, "rev-vdW-DF2": -2.95, "RPBE": -1.63}, "deepest_minimum_over_the_solid_metal_eV": {"r²SCAN+rVV10": -0.21}, "top_over_the_solid_metal_eV": {"r²SCAN+rVV10": 1.02}, "deepest_minimum_over_an_adatom_on_the_perfect_sheet_eV": {"r²SCAN+rVV10": -1.76, "HSE06+rVV10": -1.88, "rev-vdW-DF2": -1.7, "RPBE": -1.59}, "top_over_an_adatom_on_the_perfect_sheet_eV": {"r²SCAN+rVV10": -0.53, "HSE06+rVV10": -0.94, "rev-vdW-DF2": -0.37, "RPBE": 0.14}}, "agreement": {"barrier_from_above": "The 4 functionals span 0.79 eV (64% of r²SCAN+rVV10's value), and agree on the sign.", "binding_energy": "The 4 functionals span 1.29 eV (28% of r²SCAN+rVV10's value), and agree on the sign.", "top_over_the_free_atom": "The 4 functionals span 1.79 eV (52% of r²SCAN+rVV10's value), and agree on the sign."}, "rates": {"about": "log₁₀ of the passages a second of an atom at the upper landing, by Arrhenius's law with an assumed, and not calculated, attempt frequency of 10¹³ per second. It leaves out getting away on the far side, and the atom's leaving by easier ways.", "at_100_C": {"r²SCAN+rVV10": -3.6, "HSE06+rVV10": 0.3, "rev-vdW-DF2": -5.0, "RPBE": -10.4, "spread_in_decades": 10.7}, "at_400_C": {"r²SCAN+rVV10": 3.8, "HSE06+rVV10": 6.0, "rev-vdW-DF2": 3.0, "RPBE": 0.0, "spread_in_decades": 5.9}}, "landing_from_above": {"height_A": 1.89, "nearest_neighbours_A": {"Mo": [2.64, 2.64, 2.64]}, "guest_hirshfeld_moment_muB": 0.0, "guest_bader_charge_e": -0.2, "largest_move_of_a_sheet_atom_A": 0.1, "cell_moment_muB": {"r²SCAN+rVV10": 0.0, "HSE06+rVV10": 0.0, "rev-vdW-DF2": 0.0, "RPBE": 0.0}, "highest_filled_and_lowest_empty_level_from_the_upper_vacuum_eV": {"r²SCAN+rVV10": [-5.72, -5.01], "HSE06+rVV10": [-6.01, -4.9]}}, "top_of_the_path": {"height_A": 0.4, "nearest_neighbours_A": {"Mo": [2.36, 2.37, 2.37]}, "guest_hirshfeld_moment_muB": 0.11, "guest_bader_charge_e": -0.63, "largest_move_of_a_sheet_atom_A": 0.6, "cell_moment_muB": {"r²SCAN+rVV10": 2.0, "HSE06+rVV10": 2.0, "rev-vdW-DF2": 0.0, "RPBE": 0.0}, "highest_filled_and_lowest_empty_level_from_the_upper_vacuum_eV": {"r²SCAN+rVV10": [-5.81, -5.47], "HSE06+rVV10": [-6.22, -5.31]}, "energy_of_bending_the_sheet_alone_eV": 1.78}, "path": {"about": "From above to below, in r²SCAN+rVV10, without the finer mesh. Energies count from the landing from above, and the images' include the smearing's entropy.", "steps": [{"minimum_eV": 0.0, "height_A": 1.89, "nearest_neighbours_A": {"Mo": [2.64, 2.64, 2.64]}}, {"hop": "climbed", "top_eV": 1.24, "images_height_A": [1.89, 1.54, 0.92, 0.4, -0.48, -1.35, -1.89], "images_eV": [0.0, 0.38, 0.98, 1.27, 1.12, 0.66, 0.0], "images_cell_moment_muB": [0.0, 0.0, 0.0, 0.0, 2.0, 0.0, 0.0]}, {"minimum_eV": 0.0, "height_A": -1.89, "nearest_neighbours_A": {"Mo": [2.64, 2.64, 2.64]}}], "crosses_this_far_from_the_axis_A": 0.0}, "structures": {"about": "Cartesian positions in Å, from r²SCAN+rVV10, of the guest and of 24 of the sheet's atoms about its way.", "cell": [[14.847, 8.572, 0.0], [-14.847, 8.572, 0.0], [0.0, 0.0, 17.0]], "empty": ["Mo 3.23 -1.87 0.00", "Mo 1.52 0.88 0.00", "S 3.18 0.02 1.52", "S 3.18 0.02 -1.52", "Mo 4.91 0.96 0.00", "Mo -1.52 0.88 0.00", "Mo -3.28 3.77 0.00", "S -1.61 2.75 1.52", "S -1.61 2.75 -1.52", "Mo 0.00 3.73 0.00", "S 1.61 2.75 1.52", "S 1.61 2.75 -1.52", "Mo 3.28 3.77 0.00", "Mo -1.62 -4.73 0.00", "Mo -3.23 -1.87 0.00", "S -1.57 -2.77 1.52", "S -1.57 -2.77 -1.52", "Mo 1.62 -4.73 0.00", "Mo 0.00 -1.75 0.00", "S 1.57 -2.77 1.52", "S 1.57 -2.77 -1.52", "Mo -4.91 0.96 0.00", "S -3.18 0.02 1.52", "S -3.18 0.02 -1.52"], "landing_from_above": ["Pd 0.00 0.00 1.89", "Mo 3.25 -1.88 0.01", "Mo 1.60 0.92 0.00", "S 3.22 0.02 1.52", "S 3.22 0.01 -1.52", "Mo 4.93 0.96 0.00", "Mo -1.60 0.92 0.00", "Mo -3.29 3.79 0.00", "S -1.63 2.78 1.52", "S -1.62 2.79 -1.52", "Mo 0.00 3.75 0.01", "S 1.63 2.78 1.52", "S 1.62 2.79 -1.52", "Mo 3.29 3.79 0.00", "Mo -1.63 -4.74 0.00", "Mo -3.25 -1.88 0.01", "S -1.59 -2.80 1.52", "S -1.61 -2.80 -1.52", "Mo 1.63 -4.74 0.00", "Mo 0.00 -1.85 0.00", "S 1.59 -2.80 1.52", "S 1.61 -2.80 -1.52", "Mo -4.93 0.96 0.00", "S -3.22 0.02 1.52", "S -3.22 0.01 -1.52"], "top_of_the_path": ["Pd 0.00 0.01 0.42", "Mo 3.28 -1.89 0.01", "Mo 2.05 1.16 0.05", "S 3.44 0.00 1.57", "S 3.40 0.02 -1.54", "Mo 5.06 0.94 0.01", "Mo -2.05 1.16 0.05", "Mo -3.35 3.90 0.01", "S -1.71 2.97 1.56", "S -1.71 2.93 -1.53", "Mo 0.00 3.80 0.00", "S 1.71 2.97 1.56", "S 1.71 2.93 -1.53", "Mo 3.35 3.90 0.01", "Mo -1.70 -4.84 -0.01", "Mo -3.28 -1.89 0.01", "S -1.68 -2.97 1.55", "S -1.69 -2.94 -1.55", "Mo 1.70 -4.85 -0.01", "Mo 0.00 -2.31 0.00", "S 1.68 -2.97 1.55", "S 1.69 -2.94 -1.55", "Mo -5.06 0.94 0.01", "S -3.44 0.00 1.57", "S -3.40 0.02 -1.54"]}, "run_times": ["relaxation with r²SCAN+rVV10 in our DFT code (3 atoms): 6 s on 8 vCPUs (AMD EPYC).", "starting structures, relaxed by the learned potential PET-MAD-S 1.6 (79 atoms): 63 s on 4 vCPUs (AMD EPYC).", "r²SCAN+rVV10 relaxations in our DFT code, with searches for lower electronic states, 17 runs (79 to 80 atoms): 99 to 722 s each on 16 vCPUs (AMD EPYC, Intel Xeon).", "a search for resting places and paths, by the learned potential PET-MAD-S 1.6 (80 atoms): 880 s on 8 vCPUs (AMD EPYC).", "r²SCAN+rVV10 climbing elastic band in our DFT code, with a search for lower electronic states at its top, 2 runs (80 atoms): 824 to 13,030 s each on 16 vCPUs (Intel Xeon).", "single points in our DFT code, with searches for lower electronic states, by r²SCAN+rVV10, rev-vdW-DF2, RPBE, 4 runs (1 to 80 atoms): 143 to 1,753 s each on 16 vCPUs (AMD EPYC, Intel Xeon).", "HSE06+rVV10 single point in our DFT code, started from r²SCAN+rVV10's, with searches for lower electronic states, 2 runs (80 atoms): 65 to 78 s each on one H100.", "single points in our DFT code, with searches for lower electronic states, by r²SCAN+rVV10 (79 atoms): 534 s on 16 vCPUs (AMD EPYC 9755).", "HSE06+rVV10 single point in our DFT code, started from r²SCAN+rVV10's, with searches for lower electronic states, 2 runs (1 to 79 atoms): 25 to 59 s each on one H200.", "r²SCAN+rVV10 relaxation of the solid metal in our DFT code (1 atoms): 8 s on 8 vCPUs (AMD EPYC)."]}